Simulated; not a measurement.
{"material": "amorphous SiO₂/largely crystalline HfO₂ with an oxide layer of 75% Ge and 25% Po", "family": "dipole layers between amorphous silica and largely crystalline hafnia", "design": {"dopant": "Po", "codopant": "Ge", "share": 75}, "added_cations_1e14_per_cm2": {"Ge": 5.44, "Po": 1.81}, "method": "Learned potentials made this structure. NEP89 quenched the two films, and PET-MAD relaxed them, and then, with every mass set to 25 u, melted the middle of the stack at 5000 K, held it at 3200 K for 4.5 ps, cooled it to 1400 K in 9 ps and then to 100 K, and relaxed it. r²SCAN at 500 eV (PAW, Γ point, dipole correction) then relaxed it for up to 12 steps, towards 0.12 eV/Å. Atoms tagged 0 stayed where the potentials put them, and those tagged 2 moved as one body. The undoped stacks' and crystalline oxides' values were calculated beforehand in the DFT code, with the same PAW files. A threshold shift is the vacuum step of a blank, which is the same stack with a layer of HfO₂, less this stack's.", "check_against_measurements": "This method missed its check: for six elements, differences between mean shifts were 0.32 V off, where 0.25 was allowed and predicting no change gives 0.44. That supports a large change's direction, and not its size. The other quantities are unchecked. No measured shift was compared for Ge. No measured shift was compared for Po.", "limits": "There is no silicon channel, gate metal or fixed charge, and the layer was put at the interface by hand. The potentials have no explicit long-range electrostatics. PET-MAD's energies favour large dipoles more than r²SCAN's do, so it probably exaggerates differences between layers. The slab's free faces can set its gap. The melt's height is fixed by an assumed volume for each oxide, which the added thickness mostly repeats.", "note": "This is one small glass. Its step scatters from glass to glass by 0.6 to 1.2 V, depending on the layer, so only the mean of many is a prediction. A state's shares are as the DFT code divides it among the atoms, and another division would give other shares.", "zero_of_the_shifts": "The blank only adds HfO₂ to HfO₂, which should shift nothing, yet its vacuum step lies 0.26 ± 0.05 V from that of the stack with no layer, for an unknown cause. So the zero of these shifts is unsure by about that much, and those from the blank were mostly more negative than the measured ones.", "threshold_shift_of_all_cells_V": {"mean": -0.609, "standard_error": 0.074, "cells": 126, "mean_from_the_stack_with_no_layer": -0.348}, "r2SCAN": {"vacuum_step_hafnia_less_silica_eV": -2.137, "slab_gap_eV": 3.121, "highest_filled_state_shares": {"O": 0.96, "Si": 0.01, "Hf": 0.02, "Ge": 0.0, "Po": 0.01}, "lowest_empty_state_shares": {"O": 0.43, "Si": 0.0, "Hf": 0.04, "Ge": 0.06, "Po": 0.47}, "threshold_shift_V": 0.315, "largest_force_left_eV_per_angstrom": 0.06, "dopants": {"Ge": {"effective_coordination_number": 4.2, "oxygen_bond_angstrom": 1.778, "share_of_its_oxygens_on_Si": 0.26, "share_of_its_oxygens_on_Hf": 0.57}, "Po": {"effective_coordination_number": 3.78, "oxygen_bond_angstrom": 2.084, "share_of_its_oxygens_on_Si": 0.0, "share_of_its_oxygens_on_Hf": 0.5}}, "Si_O_Si_bridges": 42, "oxygens_on_one_Si": 12, "O_O_bonds": 0}, "structure_from_the_learned_potentials": {"cell_angstrom": [10.5, 10.5, 29.0], "elements": "O O Si O O O O O O Si Si Si Si O O Si O Si O O O Si Si O O Si O O Si O O O O Si O Si Si O O Si O O O O O O O O Si O O O Si O O O O Si Si Si Si O Si Si O O O O O Si O O Hf O O Hf O Hf Hf O O O Hf Hf O O Hf O Hf O Hf O O O Hf O Hf O O O O O Hf O O O O O O O O O O O O O O O O Hf O O Hf Hf O O O Hf O O Hf Hf O O O Hf O O Hf Hf O Hf Hf Hf O Ge O O O O Ge O O Ge Ge O O Ge O Po O O O Po O Ge O O", "tags": "110010010100100011101110111010101001111001101001011001010110000100111010212121212121211122222212111112212222111211112111111211222211222212212122111111111111111111111111", "positions_angstrom": [[4.016, 1.925, 17.525], [4.254, 8.421, 9.754], [0.344, 5.976, 6.079], [9.718, 9.804, 5.268], [4.131, 2.554, 10.145], [4.152, 6.838, 7.766], [7.251, 0.693, 5.152], [6.809, 2.663, 10.103], [0.529, 8.757, 7.386], [6.593, 8.297, 11.49], [0.458, 9.596, 8.759], [3.5, 6.407, 6.339], [5.234, 5.494, 11.849], [6.832, 5.11, 6.629], [0.654, 3.058, 7.811], [5.507, 4.121, 6.498], [7.112, 0.193, 9.534], [0.53, 7.845, 10.848], [7.948, 5.518, 9.026], [6.113, 8.684, 7.772], [1.466, 2.285, 10.269], [5.41, 3.41, 9.624], [8.312, 6.565, 10.19], [4.323, 5.068, 5.882], [1.398, 6.675, 11.499], [2.906, 1.884, 10.956], [10.053, 0.264, 15.322], [5.189, 3.599, 8.006], [0.373, 2.08, 9.087], [5.562, 2.706, 5.626], [7.168, 7.728, 10.057], [8.28, 10.356, 7.355], [7.987, 8.859, 12.092], [6.818, 10.139, 8.039], [4.544, 0.043, 5.236], [2.847, 1.721, 13.975], [1.095, 10.288, 15.206], [3.682, 5.6, 12.234], [9.564, 9.657, 9.712], [5.759, 1.071, 5.789], [3.595, 9.379, 7.386], [3.161, 8.278, 12.437], [8.61, 0.78, 11.511], [9.48, 6.137, 7.009], [1.677, 0.573, 13.887], [8.721, 3.647, 7.36], [3.735, 7.748, 5.377], [1.41, 8.718, 9.759], [0.486, 8.895, 5.752], [9.309, 2.15, 9.525], [9.834, 7.079, 10.039], [1.92, 6.02, 6.557], [4.563, 8.34, 8.19], [9.08, 3.849, 12.935], [1.916, 9.595, 5.308], [5.382, 4.876, 10.35], [0.292, 7.362, 5.183], [2.588, 6.742, 12.605], [9.142, 9.728, 11.329], [8.717, 0.44, 5.884], [3.476, 9.358, 5.758], [0.119, 4.393, 5.6], [10.071, 3.192, 6.595], [7.95, 1.484, 10.155], [9.642, 1.796, 5.882], [0.574, 0.648, 8.382], [3.054, 0.267, 10.932], [2.91, 2.4, 12.495], [2.017, 0.341, 16.491], [8.234, 5.179, 7.496], [10.473, 8.966, 11.932], [5.866, 0.78, 7.385], [6.706, 5.902, 22.321], [8.704, 4.338, 17.961], [4.957, 7.015, 22.03], [0.931, 6.89, 15.617], [6.704, 4.528, 23.793], [4.749, 4.696, 19.618], [1.458, 3.238, 23.421], [5.045, 7.364, 18.417], [3.208, 4.529, 23.792], [6.664, 0.513, 20.228], [8.457, 8.488, 23.417], [1.341, 3.359, 20.01], [1.46, 9.743, 21.834], [5.078, 4.749, 17.724], [8.23, 3.866, 19.788], [0.03, 5.736, 20.204], [3.206, 5.902, 22.319], [3.206, 9.778, 23.793], [10.207, 0.655, 22.317], [10.207, 4.531, 23.794], [3.207, 2.088, 23.848], [6.707, 7.338, 23.846], [1.426, 10.079, 19.691], [1.458, 4.492, 21.837], [8.299, 9.872, 19.635], [8.544, 0.524, 18.107], [5.822, 6.999, 12.102], [1.373, 8.734, 15.195], [5.571, 9.548, 11.677], [8.455, 4.493, 21.838], [8.457, 3.238, 23.421], [6.81, 5.682, 19.932], [10.207, 2.09, 23.845], [3.206, 7.337, 23.844], [4.957, 1.766, 22.031], [10.207, 7.341, 23.845], [2.793, 8.415, 19.656], [1.442, 4.104, 18.162], [6.663, 8.367, 20.075], [8.455, 9.742, 21.833], [6.337, 3.104, 19.634], [10.422, 4.815, 15.422], [7.123, 6.461, 17.011], [3.455, 0.367, 20.259], [8.456, 7.017, 22.03], [3.099, 5.762, 20.141], [0.018, 2.673, 16.699], [4.944, 1.583, 19.325], [4.206, 1.04, 14.471], [3.578, 3.085, 19.88], [2.033, 2.254, 17.092], [6.706, 0.652, 22.321], [2.519, 6.888, 17.15], [9.937, 2.968, 20.12], [10.206, 9.781, 23.787], [1.458, 8.488, 23.417], [4.956, 9.74, 21.836], [1.458, 1.769, 22.03], [8.208, 0.665, 16.202], [1.353, 6.814, 19.098], [4.958, 4.49, 21.835], [6.708, 2.088, 23.847], [6.707, 9.779, 23.792], [4.957, 8.486, 23.42], [4.39, 8.863, 16.067], [8.456, 1.769, 22.03], [3.206, 0.652, 22.321], [4.633, 0.326, 16.28], [1.456, 7.018, 22.029], [4.667, 9.04, 19.848], [10.206, 5.903, 22.321], [4.958, 3.237, 23.419], [2.366, 2.788, 15.127], [3.899, 9.289, 11.229], [1.501, 1.539, 18.988], [8.21, 5.928, 11.655], [8.255, 8.146, 18.243], [0.18, 6.193, 17.5], [6.847, 7.112, 18.8], [7.442, 9.3, 15.861], [1.98, 6.368, 14.031], [4.172, 7.325, 16.762], [7.795, 4.992, 13.049], [4.799, 6.24, 15.496], [8.325, 2.487, 15.183], [10.308, 4.443, 17.209], [7.602, 5.782, 14.603], [10.13, 2.907, 14.464], [6.328, 1.217, 16.346], [0.392, 8.555, 18.976], [9.55, 7.51, 15.452], [6.19, 4.841, 15.907], [5.016, 10.225, 18.35], [8.207, 7.864, 16.389], [10.094, 0.181, 20.308], [6.09, 4.487, 12.833]]}, "structure_after_r2SCAN": {"cell_angstrom": [10.5, 10.5, 29.0], "elements": "O O Si O O O O O O Si Si Si Si O O Si O Si O O O Si Si O O Si O O Si O O O O Si O Si Si O O Si O O O O O O O O Si O O O Si O O O O Si Si Si Si O Si Si O O O O O Si O O Hf O O Hf O Hf Hf O O O Hf Hf O O Hf O Hf O Hf O O O Hf O Hf O O O O O Hf O O O O O O O O O O O O O O O O Hf O O Hf Hf O O O Hf O O Hf Hf O O O Hf O O Hf Hf O Hf Hf Hf O Ge O O O O Ge O O Ge Ge O O Ge O Po O O O Po O Ge O O", "tags": "110010010100100011101110111010101001111001101001011001010110000100111010212121212121211122222212111112212222111211112111111211222211222212212122111111111111111111111111", "positions_angstrom": [[4.13, 1.939, 17.439], [4.27, 8.424, 9.758], [0.344, 5.976, 6.079], [9.718, 9.804, 5.268], [4.154, 2.553, 10.125], [4.152, 6.838, 7.766], [7.251, 0.693, 5.152], [6.827, 2.66, 10.1], [0.529, 8.757, 7.386], [6.628, 8.3, 11.494], [0.458, 9.596, 8.759], [3.5, 6.407, 6.339], [5.276, 5.494, 11.833], [6.832, 5.11, 6.629], [0.654, 3.058, 7.811], [5.507, 4.121, 6.498], [7.117, 0.188, 9.538], [0.553, 7.855, 10.836], [7.967, 5.514, 9.031], [6.113, 8.684, 7.772], [1.484, 2.272, 10.252], [5.433, 3.407, 9.612], [8.346, 6.572, 10.174], [4.323, 5.068, 5.882], [1.415, 6.682, 11.496], [2.928, 1.892, 10.927], [10.134, 0.249, 15.348], [5.189, 3.599, 8.006], [0.38, 2.08, 9.08], [5.562, 2.706, 5.626], [7.205, 7.739, 10.059], [8.28, 10.356, 7.355], [8.016, 8.866, 12.102], [6.818, 10.139, 8.039], [4.544, 0.043, 5.236], [2.897, 1.751, 13.922], [1.178, 10.314, 15.191], [3.718, 5.606, 12.18], [9.562, 9.648, 9.705], [5.759, 1.071, 5.789], [3.595, 9.379, 7.386], [3.195, 8.28, 12.425], [8.626, 0.778, 11.51], [9.48, 6.137, 7.009], [1.687, 0.636, 13.865], [8.721, 3.647, 7.36], [3.735, 7.748, 5.377], [1.43, 8.737, 9.756], [0.486, 8.895, 5.752], [9.319, 2.147, 9.526], [9.868, 7.084, 10.021], [1.92, 6.02, 6.557], [4.563, 8.34, 8.19], [9.106, 3.786, 12.88], [1.916, 9.595, 5.308], [5.43, 4.869, 10.344], [0.292, 7.362, 5.183], [2.633, 6.745, 12.568], [9.162, 9.729, 11.319], [8.717, 0.44, 5.884], [3.476, 9.358, 5.758], [0.119, 4.393, 5.6], [10.071, 3.192, 6.595], [7.961, 1.478, 10.15], [9.642, 1.796, 5.882], [0.574, 0.648, 8.382], [3.089, 0.277, 10.953], [2.929, 2.442, 12.455], [2.119, 0.383, 16.453], [8.234, 5.179, 7.496], [10.498, 8.975, 11.922], [5.866, 0.78, 7.385], [6.816, 5.923, 22.252], [8.81, 4.35, 17.9], [5.067, 7.037, 21.961], [1.039, 6.92, 15.575], [6.814, 4.55, 23.724], [4.863, 4.724, 19.557], [1.568, 3.26, 23.352], [5.161, 7.382, 18.339], [3.318, 4.551, 23.723], [6.752, 0.516, 20.16], [8.567, 8.51, 23.348], [1.469, 3.371, 19.954], [1.569, 9.765, 21.765], [5.175, 4.755, 17.663], [8.347, 3.882, 19.727], [0.132, 5.792, 20.142], [3.315, 5.923, 22.25], [3.316, 9.8, 23.724], [10.317, 0.677, 22.248], [10.316, 4.553, 23.725], [3.317, 2.11, 23.779], [6.817, 7.36, 23.777], [1.539, 10.101, 19.602], [1.568, 4.514, 21.768], [8.403, 9.883, 19.568], [8.582, 0.549, 18.05], [5.872, 6.992, 12.098], [1.49, 8.763, 15.177], [5.602, 9.545, 11.69], [8.565, 4.515, 21.769], [8.567, 3.259, 23.352], [6.931, 5.707, 19.866], [10.317, 2.111, 23.776], [3.316, 7.359, 23.775], [5.067, 1.788, 21.962], [10.317, 7.362, 23.776], [2.912, 8.432, 19.616], [1.556, 4.145, 18.118], [6.772, 8.386, 20.009], [8.565, 9.764, 21.764], [6.454, 3.124, 19.571], [10.481, 4.839, 15.357], [7.239, 6.465, 16.962], [3.583, 0.394, 20.184], [8.566, 7.039, 21.96], [3.206, 5.78, 20.078], [0.141, 2.704, 16.645], [5.06, 1.606, 19.234], [4.241, 1.021, 14.387], [3.705, 3.105, 19.804], [2.163, 2.31, 17.033], [6.816, 0.674, 22.252], [2.64, 6.884, 17.092], [10.06, 3.004, 20.068], [10.316, 9.803, 23.718], [1.568, 8.51, 23.348], [5.066, 9.761, 21.767], [1.568, 1.791, 21.961], [8.28, 0.671, 16.14], [1.483, 6.835, 19.034], [5.068, 4.512, 21.766], [6.817, 2.11, 23.778], [6.817, 9.801, 23.723], [5.067, 8.507, 23.35], [4.491, 8.848, 15.981], [8.566, 1.79, 21.96], [3.316, 0.674, 22.252], [4.716, 0.317, 16.19], [1.566, 7.04, 21.96], [4.785, 9.068, 19.773], [10.316, 5.925, 22.252], [5.068, 3.258, 23.35], [2.457, 2.828, 15.078], [3.937, 9.298, 11.226], [1.627, 1.572, 18.931], [8.28, 5.944, 11.647], [8.383, 8.155, 18.186], [0.282, 6.212, 17.452], [6.959, 7.132, 18.73], [7.522, 9.29, 15.818], [2.067, 6.355, 14.01], [4.292, 7.311, 16.679], [7.852, 4.966, 12.998], [4.915, 6.209, 15.428], [8.401, 2.529, 15.186], [10.412, 4.467, 17.148], [7.707, 5.744, 14.562], [10.182, 2.951, 14.43], [6.398, 1.228, 16.242], [0.538, 8.589, 18.842], [9.65, 7.524, 15.385], [6.309, 4.841, 15.867], [5.111, 10.238, 18.26], [8.316, 7.868, 16.336], [10.208, 0.188, 20.229], [6.128, 4.495, 12.836]]}, "run_times": ["melt and quench of 2 cells with the learned potential PET-MAD, 64 runs (168 atoms): 3,401 to 5,595 s each on 4 vCPUs (AMD EPYC, Intel Xeon).", "r²SCAN relaxation, 128 runs (168 atoms): 415 to 2,333 s each on 16 vCPUs (AMD EPYC, Intel Xeon).", "HSE06 single point, 4 runs (168 atoms): 967 to 1,011 s each on 16 vCPUs (AMD EPYC)."]}